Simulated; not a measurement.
{"formula": "ZnNi9O10", "space_group": "P-1", "property": "altermagnetism and spin splitting", "method": {"name": "r²SCAN+U (U = 2.4 eV on Ni)", "program": "dft", "known_error": "Its classing of a given order agreed with a second analysis for all 137 antiferromagnets in our tests, so it is as sure as the calculated order and structure."}, "notes": ["The remaining notes are on the crystal's structure and ground state.", "In our tests on oxides of divalent Mn or Ni, the gap in r²SCAN with a U was mostly too narrow, by up to 1.8 eV.", "r²SCAN+U can choose the wrong magnetic order, or give one to a crystal that really has none."], "values": {"is_altermagnet": false, "largest_spin_moment_within_a_sphere_μB": 1.67}, "structure": {"cell": {"a": 5.135, "b": 5.924, "c": 6.625, "alpha": 77.18, "beta": 75.09, "gamma": 73.28}, "sites": [["Zn", "1a", 0, 0, 0], ["Ni", "1c", 0, 0.5, 0], ["Ni", "2i", 0.2005, 0.3002, 0.5996], ["Ni", "2i", 0.2005, 0.7995, 0.6001], ["Ni", "2i", 0.3989, 0.6, 0.2005], ["Ni", "2i", 0.3997, 0.1002, 0.2005], ["O", "1f", 0.5, 0, 0.5], ["O", "1h", 0.5, 0.5, 0.5], ["O", "2i", 0.0997, 0.4003, 0.2999], ["O", "2i", 0.1004, 0.8993, 0.3023], ["O", "2i", 0.3017, 0.6982, 0.8987], ["O", "2i", 0.3025, 0.2012, 0.8994]], "relaxed_in": "r²SCAN+U (U = 2.4 eV on Ni)", "starting_structure": "a calculated one from the Materials Project"}, "ground_state": {"method": "r²SCAN+U", "program": "dft", "energy_above_hull_meV_per_atom": 13, "magnetic_order": "antiferromagnetic"}, "notes_on_the_results": {"notes": ["In the calculated order, spins are opposed in half of the Ni2–Ni5 pairs at 2.96 Å and in half of the Ni3–Ni4 pairs at 2.96 Å. An element's sites are numbered as they come in the structure. The real crystal's pattern can be another.", "It isn't an altermagnet, since a translation takes one spin's atoms to the other's, which makes the two spins' bands the same at every k-point. None of the orders that were searched is one."]}}